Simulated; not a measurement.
{"material": "amorphous Hf₄₇Si₂₄La₁₇Y₁₂ oxynitride with 12% N", "family": "amorphous high-κ oxides", "design": {"base": "Hf", "second": "La", "second_percent": 17, "third": "Si", "third_percent": 24, "fourth": "Y", "fourth_percent": 12, "nitrogen": 12}, "nominal_atomic_percent": {"Hf": 17.09, "La": 6.18, "N": 7.64, "O": 56.0, "Si": 8.73, "Y": 4.36}, "method": "The learned potential PET-MAD-S 1.6 cooled 6 melts of about 99 atoms (starting temperature 4200 to 4500 K) at 92 to 99 K/ps, with its pressure corrected to DFT's, to 45% of their starting temperature, and then to 300 K in a few ps. r²SCAN+rVV10 then relaxed each glass's atoms and volume at 0 K. Springs kept the hot anions from pairing. So fast a quench leaves more disorder than a real glass has, and the composition may really crystallise or unmix. VASP then calculated the cells in r²SCAN+rVV10 at one k-point, without spin. A cell counts as relaxed if no force is over 0.15 eV/Å. A learned potential proposes how the ions follow a strain or a field, and directions in which it slides are pinned. That can leave one cell's modulus a fifth too high. The moduli are Voigt's averages, an upper bound. Neighbours are counted within 1.32 times the cation's usual distance to its three nearest anions, and their means are over the cations. The mean bond length averages each kind of bond's median. The formation energy is from the elements' crystals and molecules, whose runs had their own cutoff and k-meshes, with no correction. The electrons' responses are plain r²SCAN's. The spectrum is of independent electrons on a finer mesh, with the empty bands raised by HSE06's shift. Tauc's line is fitted where α is 30,000 to 200,000 per cm, and no gap is given where it ends well below the cells' lowest transitions. The index is at 633 nm, from ε∞ in a finite field, with that spectrum's dispersion.", "check_against_measurements": {"summary": "Against measurements on dense films and bulk glasses of oxides and oxynitrides, this method's mean error, and its root-mean-square error in a change, were: density 1% low and 5% (45 cases); Young's modulus 18% low and 21% (29 cases); index 1% high and 3% (34 cases); dielectric constant κ 3% low and 37% (76 cases); Tauc gap 13% low and 23% (31 cases, and 1 with no value). Over amorphous materials of all sorts, they were 1% high and 2% for 50 bond lengths, and 1% high and 13% for 53 coordination numbers. No formation energy or thermal conductivity was compared.", "properties": {"density": {"bar": "met", "least_change_taken_as_resolved": "12%"}, "Young's modulus": {"bar": "missed, with an error in a change of 21% (23% among films), against a bar of 11% and 64% for predicting no change", "least_change_taken_as_resolved": "26%"}, "refractive index": {"bar": "missed, with an error in a change of 4.1% among films, against a bar of 3.5% and 19% for predicting no change", "least_change_taken_as_resolved": "7%"}, "dielectric constant κ": {"bar": "missed, with an error in a change of 37% (45% among films), against a bar of 15% and 90% for predicting no change", "least_change_taken_as_resolved": "57%"}, "Tauc gap": {"bar": "missed, with an error in a change of 23%, against a bar of 9% and 39% for predicting no change", "least_change_taken_as_resolved": "26%"}, "mean bond length": {"bar": "missed, with an error in a change of 2.7% among films, against a bar of 2% and 22% for predicting no change", "least_change_taken_as_resolved": "4%"}, "mean coordination number": {"bar": "missed, with an error in a change of 13% (15% among films), against a bar of 10% and 69% for predicting no change", "least_change_taken_as_resolved": "17%"}}}, "density_g_per_cm3": {"mean": 6.83, "standard_error": 0.08, "cells": 6}, "youngs_modulus_gpa": {"mean": 110.336, "standard_error": 5.12, "cells": 6}, "refractive_index": {"mean": 2.02, "standard_error": 0.016, "cells": 4}, "static_dielectric_constant": {"mean": 16.495, "standard_error": 0.992, "cells": 4}, "tauc_gap_ev": {"mean": 4.396, "standard_error": 0.099, "cells": 4}, "mean_coordination": {"mean": 5.782, "standard_error": 0.073, "cells": 6}, "mean_bond_length_angstrom": {"mean": 2.148, "standard_error": 0.008, "cells": 6}, "formation_energy_ev_per_atom": {"mean": -3.32, "standard_error": 0.004, "cells": 6}, "reuss_lower_bound_on_youngs_modulus_gpa": 96.733, "neighbours": {"Hf": {"N": {"number": 1.04, "median_distance_angstrom": 2.127}, "O": {"number": 4.871, "median_distance_angstrom": 2.095}}, "La": {"N": {"number": 0.459, "median_distance_angstrom": 2.659}, "O": {"number": 6.946, "median_distance_angstrom": 2.515}}, "N": {"Hf": {"number": 2.333, "median_distance_angstrom": 2.127}, "La": {"number": 0.378, "median_distance_angstrom": 2.659}, "Si": {"number": 0.667, "median_distance_angstrom": 1.715}, "Y": {"number": 0.289, "median_distance_angstrom": 2.437}}, "O": {"Hf": {"number": 1.477, "median_distance_angstrom": 2.095}, "La": {"number": 0.772, "median_distance_angstrom": 2.515}, "Si": {"number": 0.535, "median_distance_angstrom": 1.635}, "Y": {"number": 0.471, "median_distance_angstrom": 2.31}}, "Si": {"N": {"number": 0.577, "median_distance_angstrom": 1.715}, "O": {"number": 3.423, "median_distance_angstrom": 1.635}}, "Y": {"N": {"number": 0.5, "median_distance_angstrom": 2.437}, "O": {"number": 6.038, "median_distance_angstrom": 2.31}}}, "spectrum": {"note": "Near and below the gap it includes the defect states that so fast a quench leaves.", "photon_energy_ev": [3.4, 3.9, 4.4, 4.9, 5.4, 5.9, 6.4, 6.9, 7.4], "epsilon_2": [0.0, 0.0, 0.013, 0.172, 0.703, 1.31, 2.076, 2.895, 3.621]}, "notes_on_the_results": {"remarks": ["HSE06's highest filled and lowest empty levels at Γ, which may be a defect's, lie 4.48, 4.22, 4.63, 4.69 eV apart in the cells. It puts the six levels on each side of the gap 0.99 eV further apart, on average, than r²SCAN does.", "Tauc's line is fitted to the cells' mean r²SCAN spectrum of independent electrons, raised by that much, where α is 30,000 to 200,000 cm⁻¹. α first reaches 10,000 cm⁻¹ at 4.75 eV and 100,000 cm⁻¹ at 5.55 eV.", "The cells' own indices are 2.050, 2.023, 2.033, 1.975, and those cells' mean density is 6.868 g/cm³."]}, "run_times": ["melt and quench on the learned potential PET-MAD-S 1.6 (with VASP's single points, to correct its pressure), 6 runs (99 atoms): 7,010 to 11,855 s each on 4 vCPUs (AMD EPYC).", "r²SCAN+rVV10 relaxation in VASP, 6 runs (99 atoms): 766 to 2,687 s each on 16 vCPUs (AMD EPYC).", "r²SCAN response to a field in VASP, 4 runs (99 atoms): 1,599 to 3,975 s each on 16 vCPUs (AMD EPYC, Intel Xeon).", "r²SCAN response to a field in VASP (again, by damped steps, as the Born charges had missed their sum rule) (99 atoms): 2,317 s on 16 vCPUs (Intel Xeon).", "r²SCAN+rVV10 force constants in VASP, 4 runs (99 atoms): 771 to 2,150 s each on 16 vCPUs (AMD EPYC, Intel Xeon).", "r²SCAN+rVV10 elastic constants in VASP, 6 runs (99 atoms): 1,446 to 3,716 s each on 16 vCPUs (AMD EPYC, Intel Xeon).", "HSE06 levels in VASP, 4 runs (99 atoms): 295 to 410 s each on 16 vCPUs (AMD EPYC, Intel Xeon).", "r²SCAN optical spectrum in VASP, 4 runs (99 atoms): 1,001 to 2,058 s each on 16 vCPUs (AMD EPYC, Intel Xeon)."]}